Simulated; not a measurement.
{"material": "amorphous SiO₂/largely crystalline HfO₂ with an oxide layer of 75% Sr and 25% Ca", "family": "dipole layers between amorphous silica and largely crystalline hafnia", "design": {"dopant": "Sr", "codopant": "Ca", "share": 25}, "added_cations_1e14_per_cm2": {"Ca": 1.81, "Sr": 5.44}, "method": "Learned potentials made this structure. NEP89 quenched the two films, and PET-MAD relaxed them, and then, with every mass set to 25 u, melted the middle of the stack at 5000 K, held it at 3200 K for 4.5 ps, cooled it to 1400 K in 9 ps and then to 100 K, and relaxed it. r²SCAN at 500 eV (PAW, Γ point, dipole correction) then relaxed it for up to 12 steps, towards 0.12 eV/Å. Atoms tagged 0 stayed where the potentials put them, and those tagged 2 moved as one body. The undoped stacks' and crystalline oxides' values were calculated beforehand in the DFT code, with the same PAW files. A threshold shift is the vacuum step of a blank, which is the same stack with a layer of HfO₂, less this stack's.", "check_against_measurements": "This method missed its check: for six elements, differences between mean shifts were 0.32 V off, where 0.25 was allowed and predicting no change gives 0.44. That supports a large change's direction, and not its size. The other quantities are unchecked. No measured shift was compared for Ca. Measured with Sr alone, in other stacks: the most negative of five caps of unknown dose (Kirsch et al., Applied Physics Letters, 2008), whose shifts were 0.25 to 0.6 V in size (Sivasubramani et al., VLSI Symposium 2007).", "limits": "There is no silicon channel, gate metal or fixed charge, and the layer was put at the interface by hand. The potentials have no explicit long-range electrostatics. PET-MAD's energies favour large dipoles more than r²SCAN's do, so it probably exaggerates differences between layers. The slab's free faces can set its gap. The melt's height is fixed by an assumed volume for each oxide, which the added thickness mostly repeats.", "note": "This is one small glass. Its step scatters from glass to glass by 0.6 to 1.2 V, depending on the layer, so only the mean of many is a prediction. A state's shares are as the DFT code divides it among the atoms, and another division would give other shares.", "zero_of_the_shifts": "The blank only adds HfO₂ to HfO₂, which should shift nothing, yet its vacuum step lies 0.26 ± 0.05 V from that of the stack with no layer, for an unknown cause. So the zero of these shifts is unsure by about that much, and those from the blank were mostly more negative than the measured ones.", "threshold_shift_of_all_cells_V": {"mean": -1.085, "standard_error": 0.088, "cells": 127, "mean_from_the_stack_with_no_layer": -0.816}, "r2SCAN": {"vacuum_step_hafnia_less_silica_eV": -0.319, "slab_gap_eV": 4.289, "highest_filled_state_shares": {"Si": 0.0, "O": 0.93, "Hf": 0.02, "Sr": 0.03, "Ca": 0.01}, "lowest_empty_state_shares": {"Si": 0.25, "O": 0.68, "Hf": 0.01, "Sr": 0.05, "Ca": 0.01}, "threshold_shift_V": -0.929, "largest_force_left_eV_per_angstrom": 0.556, "dopants": {"Ca": {"effective_coordination_number": 4.52, "oxygen_bond_angstrom": 2.367, "share_of_its_oxygens_on_Si": 0.5, "share_of_its_oxygens_on_Hf": 0.6}, "Sr": {"effective_coordination_number": 4.94, "oxygen_bond_angstrom": 2.522, "share_of_its_oxygens_on_Si": 0.65, "share_of_its_oxygens_on_Hf": 0.5}}, "Si_O_Si_bridges": 41, "oxygens_on_one_Si": 14, "O_O_bonds": 0}, "structure_from_the_learned_potentials": {"cell_angstrom": [10.5, 10.5, 29.0], "elements": "Si O O O O O O Si O Si O O Si O Si Si O O O O O O O Si O Si Si Si O Si O O Si O Si O O O Si Si O O O O O O Si Si O O O O O O Si Si O O O O O Si Si O O O O Si O Si O Si Hf O O Hf O O Hf Hf Hf O O Hf O O Hf O O O O O O Hf Hf O O Hf O O O O O O O O Hf O O Hf O O Hf Hf O O Hf O O O O O O Hf O Hf O O O Hf O O O Hf Hf Hf Hf O O O O O Hf Hf Sr O Sr O Sr Ca O O O Sr O O Ca Sr O Sr", "tags": "1110101010101110100110010101011000111110100101100001110011010011010000012111122211122211212122121112111211122212212212112221211112122121212122221111111111111111", "positions_angstrom": [[7.111, 4.422, 12.071], [10.372, 0.171, 10.442], [3.74, 9.39, 14.528], [4.388, 4.452, 6.135], [2.43, 0.073, 11.258], [7.135, 4.186, 6.068], [3.009, 2.537, 12.084], [8.097, 5.47, 6.443], [7.237, 2.955, 12.628], [2.338, 1.19, 5.879], [6.602, 1.279, 9.869], [5.652, 2.505, 7.512], [5.744, 7.729, 9.678], [7.082, 6.797, 9.812], [9.813, 5.223, 12.924], [0.326, 8.301, 8.504], [8.701, 8.15, 12.135], [5.387, 7.601, 8.113], [7.51, 8.94, 7.046], [7.236, 10.343, 12.091], [2.498, 7.223, 15.616], [2.685, 3.723, 7.847], [7.8, 0.941, 7.636], [0.131, 1.547, 16.483], [9.202, 10.196, 5.49], [6.136, 0.125, 10.952], [0.176, 9.542, 5.822], [3.736, 7.796, 14.708], [9.549, 5.746, 5.742], [3.397, 1.357, 11.09], [10.378, 6.201, 11.68], [5.148, 8.707, 5.851], [6.307, 1.23, 8.284], [0.181, 9.492, 7.436], [1.145, 9.785, 10.695], [5.713, 5.275, 12.229], [9.745, 7.903, 9.684], [4.657, 7.128, 10.74], [7.311, 5.327, 9.166], [5.132, 10.328, 6.107], [8.156, 5.374, 12.925], [1.743, 5.409, 5.907], [5.978, 4.854, 8.349], [10.17, 5.735, 14.401], [0.517, 6.892, 7.714], [3.531, 1.83, 9.528], [5.14, 6.809, 12.282], [0.481, 6.482, 6.14], [0.49, 7.967, 5.354], [2.345, 2.781, 5.422], [3.814, 0.568, 5.562], [5.993, 9.258, 10.099], [1.592, 8.846, 9.392], [10.359, 3.795, 12.441], [2.765, 4.144, 6.277], [6.256, 7.944, 6.782], [7.613, 4.37, 10.455], [6.231, 7.908, 12.765], [8.501, 5.274, 8.019], [4.808, 0.706, 11.621], [6.557, 0.323, 5.444], [7.849, 10.387, 6.375], [7.526, 8.93, 12.907], [0.763, 8.627, 11.824], [1.267, 0.123, 5.25], [1.087, 2.779, 9.589], [5.297, 0.058, 7.733], [2.272, 2.344, 8.592], [1.971, 1.234, 7.463], [5.749, 4.013, 6.958], [7.004, 6.656, 6.163], [9.998, 7.75, 11.301], [9.959, 2.124, 23.315], [4.436, 0.291, 19.876], [4.21, 1.905, 17.888], [1.115, 5.633, 19.524], [6.892, 2.048, 18.004], [3.561, 3.873, 23.742], [2.119, 7.372, 22.22], [4.71, 5.621, 23.308], [5.571, 2.089, 19.649], [10.26, 4.243, 18.782], [7.683, 5.666, 18.216], [9.957, 5.623, 23.324], [5.959, 5.622, 21.723], [6.001, 0.371, 23.689], [0.639, 2.379, 19.589], [1.915, 3.831, 20.13], [8.809, 7.375, 23.75], [4.722, 7.192, 19.313], [8.813, 0.38, 23.75], [1.696, 0.425, 20.012], [8.81, 3.872, 23.745], [4.708, 9.119, 23.314], [0.748, 8.908, 19.601], [0.709, 9.117, 21.738], [6.991, 9.201, 18.025], [5.116, 3.212, 16.534], [9.02, 7.562, 16.591], [0.752, 3.875, 23.688], [7.103, 7.46, 20.089], [5.007, 5.273, 17.577], [9.256, 1.963, 19.15], [3.237, 9.12, 21.926], [9.8, 2.961, 16.371], [1.583, 9.358, 17.871], [3.865, 6.933, 17.444], [8.488, 2.125, 21.926], [0.753, 0.374, 23.688], [7.374, 7.374, 22.217], [9.417, 0.443, 16.752], [3.561, 7.372, 23.741], [9.96, 9.123, 23.325], [5.916, 5.454, 19.498], [8.487, 9.126, 21.939], [3.233, 5.622, 21.925], [8.221, 0.394, 18.448], [0.716, 2.122, 21.733], [3.528, 3.573, 15.519], [7.006, 0.359, 20.108], [0.707, 5.626, 21.736], [3.24, 2.121, 21.932], [6.002, 3.878, 23.689], [8.337, 3.693, 18.068], [3.562, 0.37, 23.745], [5.62, 9.048, 19.577], [4.767, 3.858, 19.819], [4.254, 9.213, 17.85], [1.25, 1.707, 17.757], [7.375, 0.375, 22.222], [2.022, 7.422, 20.153], [8.486, 5.625, 21.935], [6.001, 7.368, 23.684], [8.449, 7.578, 18.443], [7.372, 3.875, 22.216], [3.039, 0.285, 18.364], [4.708, 2.122, 23.321], [10.193, 7.083, 19.266], [5.962, 2.128, 21.738], [7.3, 3.811, 19.953], [0.751, 7.374, 23.698], [5.962, 9.118, 21.731], [2.123, 3.871, 22.216], [2.124, 0.371, 22.218], [1.422, 4.762, 15.846], [2.204, 5.863, 17.897], [1.87, 4.407, 11.181], [3.877, 6.914, 13.29], [0.316, 8.916, 15.625], [7.945, 6.085, 15.359], [5.646, 1.692, 15.337], [5.002, 7.381, 15.716], [7.816, 9.261, 14.42], [5.863, 9.74, 15.828], [7.196, 3.963, 16.213], [9.368, 9.444, 19.188], [7.733, 2.298, 14.724], [3.279, 1.387, 14.249], [1.008, 0.996, 15.262], [9.397, 2.207, 10.651]]}, "structure_after_r2SCAN": {"cell_angstrom": [10.5, 10.5, 29.0], "elements": "Si O O O O O O Si O Si O O Si O Si Si O O O O O O O Si O Si Si Si O Si O O Si O Si O O O Si Si O O O O O O Si Si O O O O O O Si Si O O O O O Si Si O O O O Si O Si O Si Hf O O Hf O O Hf Hf Hf O O Hf O O Hf O O O O O O Hf Hf O O Hf O O O O O O O O Hf O O Hf O O Hf Hf O O Hf O O O O O O Hf O Hf O O O Hf O O O Hf Hf Hf Hf O O O O O Hf Hf Sr O Sr O Sr Ca O O O Sr O O Ca Sr O Sr", "tags": "1110101010101110100110010101011000111110100101100001110011010011010000012111122211122211212122121112111211122212212212112221211112122121212122221111111111111111", "positions_angstrom": [[7.173, 4.17, 11.993], [10.42, 0.077, 10.479], [3.541, 8.647, 14.511], [4.388, 4.452, 6.135], [2.468, -0.08, 11.289], [7.135, 4.186, 6.068], [2.912, 2.381, 12.098], [8.097, 5.47, 6.443], [7.252, 2.665, 12.432], [2.338, 1.19, 5.879], [6.605, 1.212, 9.863], [5.652, 2.505, 7.512], [5.763, 7.655, 9.664], [7.12, 6.752, 9.808], [9.832, 5.026, 12.806], [0.326, 8.301, 8.504], [8.663, 7.999, 12.152], [5.387, 7.601, 8.113], [7.51, 8.94, 7.046], [7.195, 10.176, 12.067], [2.467, 6.314, 15.386], [2.685, 3.723, 7.847], [7.8, 0.941, 7.636], [0.007, 0.392, 16.149], [9.202, 10.196, 5.49], [6.126, 0.053, 10.929], [0.176, 9.542, 5.822], [3.63, 7.056, 14.534], [9.549, 5.746, 5.742], [3.37, 1.27, 11.074], [10.253, 6.049, 11.54], [5.148, 8.707, 5.851], [6.307, 1.23, 8.284], [0.181, 9.492, 7.436], [1.16, 9.651, 10.728], [5.784, 5.035, 12.124], [9.716, 7.904, 9.653], [4.686, 6.941, 10.636], [7.332, 5.281, 9.164], [5.132, 10.328, 6.107], [8.183, 5.072, 12.928], [1.743, 5.409, 5.907], [5.978, 4.854, 8.349], [10.483, 5.472, 14.166], [0.517, 6.892, 7.714], [3.508, 1.767, 9.521], [5.145, 6.536, 12.156], [0.481, 6.482, 6.14], [0.49, 7.967, 5.354], [2.345, 2.781, 5.422], [3.814, 0.568, 5.562], [5.954, 9.186, 10.086], [1.612, 8.771, 9.388], [10.392, 3.613, 12.284], [2.765, 4.144, 6.277], [6.256, 7.944, 6.782], [7.673, 4.261, 10.384], [6.148, 7.698, 12.71], [8.501, 5.274, 8.019], [4.794, 0.626, 11.579], [6.557, 0.323, 5.444], [7.849, 10.387, 6.375], [7.435, 8.739, 12.883], [0.732, 8.454, 11.796], [1.267, 0.123, 5.25], [1.09, 2.774, 9.574], [5.297, 0.058, 7.733], [2.272, 2.344, 8.592], [1.971, 1.234, 7.463], [5.749, 4.013, 6.958], [7.004, 6.656, 6.163], [9.941, 7.622, 11.256], [9.791, 0.892, 22.944], [4.301, -0.908, 19.527], [4.135, 0.417, 17.332], [1.037, 4.408, 19.138], [6.816, 0.68, 17.605], [3.393, 2.641, 23.37], [1.95, 6.14, 21.848], [4.541, 4.389, 22.936], [5.52, 0.772, 19.231], [10.154, 3.024, 18.436], [7.613, 4.441, 17.95], [9.789, 4.392, 22.952], [5.791, 4.39, 21.352], [5.833, -0.861, 23.318], [0.51, 1.169, 19.23], [1.831, 2.6, 19.756], [8.641, 6.143, 23.379], [4.573, 5.938, 19.03], [8.644, -0.852, 23.378], [1.545, -0.8, 19.653], [8.642, 2.64, 23.374], [4.539, 7.887, 22.942], [0.609, 7.674, 19.225], [0.54, 7.885, 21.367], [6.815, 8.022, 17.734], [4.838, 2.189, 16.393], [8.524, 6.422, 16.203], [0.584, 2.643, 23.317], [6.965, 6.229, 19.718], [5.093, 4.434, 16.993], [9.129, 0.739, 18.846], [3.068, 7.888, 21.554], [9.599, 1.769, 16.105], [1.424, 8.142, 17.502], [3.711, 5.897, 17.108], [8.32, 0.893, 21.555], [0.584, -0.858, 23.317], [7.206, 6.142, 21.845], [9.468, -0.815, 16.561], [3.392, 6.14, 23.369], [9.791, 7.891, 22.954], [5.842, 4.279, 19.049], [8.319, 7.894, 21.568], [3.065, 4.39, 21.553], [8.149, -0.866, 18.098], [0.547, 0.891, 21.361], [3.221, 2.624, 15.465], [6.894, -0.852, 19.77], [0.539, 4.394, 21.365], [3.071, 0.889, 21.56], [5.833, 2.646, 23.317], [8.229, 2.43, 17.71], [3.393, -0.862, 23.373], [5.465, 7.811, 19.256], [4.741, 2.562, 18.674], [4.073, 7.949, 17.604], [1.166, 0.534, 17.398], [7.207, -0.857, 21.85], [1.873, 6.2, 19.798], [8.318, 4.393, 21.564], [5.832, 6.136, 23.313], [8.321, 6.391, 18.103], [7.204, 2.643, 21.845], [2.856, -0.95, 18.01], [4.539, 0.89, 22.949], [10.18, 5.856, 18.614], [5.793, 0.896, 21.366], [7.088, 2.541, 19.624], [0.583, 6.142, 23.326], [5.794, 7.886, 21.36], [1.955, 2.64, 21.844], [1.956, -0.861, 21.846], [1.142, 3.774, 15.526], [2.162, 4.672, 17.546], [1.962, 4.362, 11.239], [3.761, 6.42, 12.995], [0.049, 7.742, 15.274], [6.894, 5.039, 15.483], [5.329, 0.903, 14.963], [4.969, 6.554, 15.371], [7.648, 9.202, 14.36], [5.625, 9.094, 15.757], [7.008, 2.788, 16.037], [9.203, 8.158, 18.94], [7.387, 1.28, 14.29], [3.027, 0.552, 14.016], [0.79, 0.005, 14.824], [9.427, 2.109, 10.575]]}, "run_times": ["melt and quench of 2 cells with the learned potential PET-MAD, 64 runs (160 atoms): 2,532 to 5,174 s each on 4 vCPUs (AMD EPYC, Intel Xeon).", "r²SCAN relaxation, 127 runs (160 atoms): 103 to 1,049 s each on 16 vCPUs (AMD EPYC, Intel Xeon).", "HSE06 single point, 4 runs (160 atoms): 415 to 643 s each on 16 vCPUs (AMD EPYC)."]}